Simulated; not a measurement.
{"formula": "NiSnTeO6", "space_group": "P-31c", "property": "effective masses", "method": {"name": "r²SCAN+U without spin–orbit coupling or phonons, as the bare bands' conductivity masses, averaged over each edge's carriers at 300 K", "program": "The DFT code and BoltzTraP2 26.3.1"}, "notes": ["A carrier's mass is the harmonic mean over directions.", "The distance to the next band is the least at one k-point, among the states within 0.1 eV of the edge.", "The moments are held in their order, which a real crystal may have lost at 300 K. Another order, even of nearly the same energy, can halve or double a heavy mass.", "These masses can depend strongly on the U, and with the same U two codes differed by a quarter in one of our tests. Real carriers in such a crystal may hop as small polarons, which are left out.", "The remaining notes are on the crystal's structure and ground state.", "In our tests on oxides of divalent Mn or Ni, the gap in r²SCAN with a U was mostly too narrow, by up to 1.8 eV.", "r²SCAN+U can choose the wrong magnetic order, or give one to a crystal that really has none."], "caution": "Some of these results are doubtful; see the notes after them.", "structure": {"cell": {"a": 5.073, "c": 8.894}, "sites": [["Ni", "2c", "1/3", "2/3", 0.25], ["Sn", "2b", 0, 0, 0], ["Te", "2d", "2/3", "1/3", 0.25], ["O", "12i", 0.0173, 0.3512, 0.6296]], "relaxed_in": "r²SCAN+U (U = 2.4 eV on Ni)", "starting_structure": "a calculated one from the Alexandria database"}, "values": {"electron_mass_mₑ": 0.27, "electron_masses_by_direction_mₑ": {"in the ab plane": 0.28, "along c": 0.26}, "electron_density_of_states_mass_mₑ": 0.27, "effective_density_of_conduction_states_at_300_K_per_cm3": 3.5e+18, "conduction_bottom_at": "Γ", "distance_to_the_next_conduction_band_of_its_spin_eV": 2.49, "hole_mass_mₑ": 4.6, "hole_masses_by_direction_mₑ": {"in the ab plane": 3.5, "along c": 13}, "hole_density_of_states_mass_mₑ": 8.0, "effective_density_of_valence_states_at_300_K_per_cm3": 5.7e+20, "valence_top_at": "Γ", "distance_to_the_next_valence_band_of_its_spin_eV": 0.0}, "ground_state": {"method": "r²SCAN+U", "program": "dft", "energy_above_hull_meV_per_atom": 40, "magnetic_order": "antiferromagnetic"}, "notes_on_the_results": {"notes": ["Two bands of one spin meet at the valence top.", "The gap of these bands, 1.39 eV, is well under HSE06's, 2.32, but HSE06 can overstate the gaps of such compounds, so either may be the nearer.", "The remaining notes are on the crystal's structure and ground state.", "The crystal lies 40 meV per atom above another structure of this formula, one built by analogy with a form of NiPtTeO₆, in space group P4_2nm."], "on_the_method": {"known_error": "We have no test on magnets or on bands as narrow as its holes', whose masses depend strongly on the functional and the U, and whose real carriers often hop as small polarons."}}, "run_times": {"this_property": ["r²SCAN+U single point with band energies, 7 runs (18 atoms, 320 k-points, spin-polarised): from 16 s (bands at 1 k-point) to 86 s (bands at 320 k-points) on 16 vCPUs (AMD EPYC), summing to 4.6 min.", "BoltzTraP2, band interpolation and Boltzmann transport (18 atoms, 10 bands, 268 irreducible k-points): 26 s on 4 vCPUs (Intel Xeon).", "Together these used 76 vCPU-minutes."]}}